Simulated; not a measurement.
{"formula": "CsBiS2", "space_group": "P2_1/c", "property": "lattice thermal conductivity", "of": {"temperature_K": 600}, "method": {"name": "the phonons' Boltzmann equation with three-phonon, four-phonon and isotope scattering, and wave-like tunnelling between branches, on forces from r²SCAN+rVV10", "program": "The DFT code, phono3py 4.13 and FourPhonon 1.3, with our own scripts for the force constants", "known_error": "In our tests near 300 K, some in PBEsol, crystals that were too anharmonic for this method or had imaginary modes came out at 0.3 to 4 times the measured value."}, "notes": ["The crystal is taken as perfectly ordered, and any mixing of its elements on one kind of site, as in a solid solution, would usually lower the conductivity, and greatly if their masses differ widely.", "An element's sites are numbered in the order in which the structure lists them.", "Wavevectors q are in the reciprocal axes of the conventional cell.", "The vibrations are calculated without spin–orbit coupling, which can shift them with such heavy atoms.", "The remaining notes are on the crystal's structure and ground state.", "Without spin–orbit coupling, the gap in r²SCAN+rVV10 of a compound of Pb, Bi or Po can be far wider than the real one, as it is in PbTe and Bi₂Te₃.", "With spin–orbit coupling a gap in r²SCAN+rVV10 is usually too narrow, so it needn't be nearer the real one than the gap without."], "caution": "Some of these results are doubtful; see the notes after them.", "values": {"conductivity_W_per_m_K": null}, "structure": {"cell": {"a": 7.756, "b": 9.572, "c": 7.315, "beta": 101.67}, "sites": [["Cs", "4e", 0.1327, 0.0668, 0.285], ["Bi", "4e", 0.4174, 0.6657, 0.3543], ["S", "4e", 0.1903, 0.7477, 0.5376], ["S", "4e", 0.3228, 0.0888, 0.8024]], "relaxed_in": "r²SCAN+rVV10", "starting_structure": "a calculated one from the Materials Project"}, "ground_state": {"method": "r²SCAN+rVV10", "program": "dft", "energy_above_hull_meV_per_atom": 30, "magnetic_order": "none"}, "notes_on_the_results": {"notes": ["The conductivity isn't settled, since in displacements as large as thermal motion's at 600 K the cubic forces are 30.6% of the harmonic ones, and we trust force constants of the lattice at rest only up to 30%. The fitted force constants give no imaginary phonon.", "Its phonons' widths are on average 14.9% of their frequencies, where we trust this perturbation theory only up to 8%. The solution itself came to 0.31 W/(m K), as a mean over directions. That and the figures below may be far off, and count as no values. In our tests, crystals that were too anharmonic mostly came out at 0.4 to 0.9 times their measured conductivities, but CuI at 4 times. The force constants were fitted to the forces in 86 randomly displaced supercells, with Born charges found by perturbation theory with r²SCAN.", "By direction, the solution came to 0.22 W/(m K) along a, 0.36 along b and 0.35 along c.", "The heat capacity is 1.23 MJ/(m³ K). In displacements as large as classical thermal motion's, the cubic forces are 31% of the harmonic ones. The strongest bonds set that figure, which says little of a loosely held atom. Over all the modes, most of which carry little heat, the phonons' widths are on average 14.9% of their frequencies. Four-phonon collisions make 26% of the scattering of those that carry the heat.", "Half of the heat is carried by phonons below 22 cm⁻¹, and nine tenths below 168, in a spectrum that reaches 323 and whose widest gap runs from 195 to 218. Half is carried by free paths of over 3.1 nm, in modes that hold 0.87% of the heat capacity. Half is carried by phonons that are faster than 1.4 km/s, and half by those that live longer than 2.3 ps. These medians follow whichever modes still carry the heat, so more scattering can raise them.", "By frequency, in steps of 25 cm⁻¹ from zero, the shares of the heat are 57, 20, 8, 2, 0, 1, 3, 1, 0 and 3%, with 5% above 250. By branch, counted from the lowest at each wavevector, the first 6 carry 18, 24, 23, 3, 2 and 2%, and the other 42 together 28%.", "These are the 8 modes with the largest shares of the heat on this mesh of 441 wavevectors, each with its number of equivalent wavevectors, its frequency, speed and lifetime, and their joint share: branch 3 at q = (0, 1/7, 0), ×2, 15 cm⁻¹, 2.9 km/s, 9.3 ps, 3.5%; branch 3 at q = (0, 0, 1/9), ×2, 16 cm⁻¹, 3.0 km/s, 8.1 ps, 3.2%; branch 3 at q = (0, 1/7, 1/9), ×4, 22 cm⁻¹, 2.9 km/s, 4.8 ps, 3.1%; branch 3 at q = (1/7, 1/7, 0), ×4, 20 cm⁻¹, 2.5 km/s, 4.6 ps, 2.5%; branch 3 at q = (1/7, 0, 0), ×2, 14 cm⁻¹, 2.2 km/s, 8.2 ps, 2.3%; branch 2 at q = (0, 1/7, 0), ×2, 9 cm⁻¹, 1.8 km/s, 16 ps, 2.3%; branch 2 at q = (1/7, 0, −1/9), ×2, 10 cm⁻¹, 1.7 km/s, 14 ps, 2.2%; branch 2 at q = (0, 0, 1/9), ×2, 9 cm⁻¹, 1.7 km/s, 16 ps, 2.0%. The modes nearest Γ also stand for the longer waves that the mesh misses, so their shares, and those of the lowest frequencies, depend on the mesh. The four-phonon rates are sampled at random, so the lifetime and share of a mode that is scattered mostly that way can be far off.", "It would be 17% higher without four-phonon scattering, the same with one isotope of each element, and the same by relaxation times, which treat every collision as resisting the flow. Tunnelling between modes gives 58% of it, or 0.18 W/(m K), which is left out of the shares of the heat above. Our own correction for the longest sound waves, which phono3py's mesh samples poorly, gives 6% of the conductivity. In grains of 100 nm, whose walls scatter every phonon, it is 0.30 W/(m K), or 97% as much. That includes 0.18 W/(m K) of tunnelling, which was calculated again with the walls' scattering added to the modes' widths. Of the heat in those grains, tunnelling aside, half is carried below 23 cm⁻¹ and nine tenths below 173, and the lowest three branches carry 62%. With tunnelling, the conductivity within such a grain is 0.22 W/(m K) along a, 0.35 along b and 0.34 along c. Tunnelling isn't calculated again for the mean values without four-phonon scattering and with one isotope of each element, but is held at 0.18 W/(m K).", "By the fitted force constants, the lowest optical mode at Γ is 30 cm⁻¹, with 61% of its kinetic energy on Bi, 27% on Cs and 13% on S (11% on S1); and the lowest mode of the waves that double the cell, at q = (0, 1/2, 0), is 20 cm⁻¹, with 52% of its kinetic energy on Bi, 35% on Cs and 13% on S. Under 40 cm⁻¹ the fit can be off by tens of cm⁻¹, and can hide a weak instability. A mode can be low because its atoms are heavy, so these shares needn't show which atom is held most loosely.", "At 600 K its phonons are strongly damped. Heat then also shifts their frequencies, which is left out, and can change the value by a third or more.", "A separate calculation of its harmonic spectrum, by frozen waves, found no imaginary mode at its own wavevectors.", "The remaining notes are on the crystal's structure and ground state.", "The crystal lies 30 meV per atom above another structure of this formula, one built by analogy with a form of RbBiS₂, in space group R-3m."]}, "run_times": {"this_property": ["Drawing of randomly displaced supercells: 1 s on 4 vCPUs (Intel Xeon).", "r²SCAN+rVV10 single point, 90 runs: from 8 s (48 atoms, 4 k-points) to 32 s (80 atoms, 2×2×2 k-mesh) on 16 vCPUs, summing to 25 min.", "r²SCAN DFPT permittivity and Born charges with their ground state (16 atoms, 36 k-points, further k-points of its own for the field's response): 40 s on 16 vCPUs (AMD EPYC).", "phono3py and FourPhonon, phonon Boltzmann transport with three-phonon scattering and randomly sampled four-phonon processes, after a fit of force constants to given forces (16 atoms, 441 three-phonon q-points): 4.2 min on 16 vCPUs (AMD EPYC).", "Together these used 7.8 vCPU-hours."]}}